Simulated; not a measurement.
{"material": "amorphous Si₉₂Ca₈ oxynitride with 64% N", "family": "silicate glasses and oxynitrides", "design": {"base": "Si", "second": "Ca", "second_percent": 8, "third": null, "third_percent": 0, "fourth": null, "fourth_percent": 0, "nitrogen": 64}, "nominal_atomic_percent": {"Ca": 3.26, "N": 37.93, "O": 21.33, "Si": 37.48}, "method": "One cell of this glass, which learned potentials quenched from the melt and DFT then relaxed. One cell's values scatter about the glass's. Springs kept the hot anions from pairing. So fast a quench leaves more disorder than a real glass has, and the composition may really crystallise or unmix. VASP then calculated the cells in r²SCAN+rVV10 at one k-point, without spin. A cell counts as relaxed if no force is over 0.15 eV/Å. A learned potential proposes how the ions follow a strain or a field, and directions in which it slides are pinned. That can leave one cell's modulus a fifth too high. The moduli are Voigt's averages, an upper bound. Neighbours are counted within 1.32 times the cation's usual distance to its three nearest anions, and their means are over the cations. The mean bond length averages each kind of bond's median. The formation energy is from the elements' crystals and molecules, whose runs had their own cutoff and k-meshes, with no correction. The electrons' responses are plain r²SCAN's. The spectrum is of independent electrons on a finer mesh, with the empty bands raised by HSE06's shift. Tauc's line is fitted where α is 30,000 to 200,000 per cm, and no gap is given where it ends well below the cells' lowest transitions. The index is at 633 nm, from ε∞ in a finite field, with that spectrum's dispersion.", "check_against_measurements": {"summary": "Against measurements on dense films and bulk glasses of oxides and oxynitrides, this method's mean error, and its root-mean-square error in a change, were: density 1% low and 5% (45 cases); Young's modulus 18% low and 21% (29 cases); index 1% high and 3% (34 cases); dielectric constant κ 3% low and 37% (76 cases); Tauc gap 13% low and 23% (31 cases, and 1 with no value). Over amorphous materials of all sorts, they were 1% high and 2% for 50 bond lengths, and 1% high and 13% for 53 coordination numbers. No formation energy or thermal conductivity was compared.", "properties": {"density": {"bar": "met", "least_change_taken_as_resolved": "12%"}, "Young's modulus": {"bar": "missed, with an error in a change of 21% (23% among films), against a bar of 11% and 64% for predicting no change", "least_change_taken_as_resolved": "26%"}, "refractive index": {"bar": "missed, with an error in a change of 4.1% among films, against a bar of 3.5% and 19% for predicting no change", "least_change_taken_as_resolved": "7%"}, "dielectric constant κ": {"bar": "missed, with an error in a change of 37% (45% among films), against a bar of 15% and 90% for predicting no change", "least_change_taken_as_resolved": "45%"}, "Tauc gap": {"bar": "missed, with an error in a change of 23%, against a bar of 9% and 39% for predicting no change", "least_change_taken_as_resolved": "26%"}, "mean bond length": {"bar": "missed, with an error in a change of 2.7% among films, against a bar of 2% and 22% for predicting no change", "least_change_taken_as_resolved": "4%"}, "mean coordination number": {"bar": "missed, with an error in a change of 13% (15% among films), against a bar of 10% and 69% for predicting no change", "least_change_taken_as_resolved": "17%"}}}, "atoms_in_the_cell": {"Ca": 3, "N": 38, "O": 22, "Si": 38}, "density_g_per_cm3": 2.719, "youngs_modulus_gpa": 146.257, "mean_coordination": 4.098, "mean_bond_length_angstrom": 1.782, "formation_energy_ev_per_atom": -1.667, "static_dielectric_constant": 6.819, "refractive_index": 1.826, "tauc_gap_ev": 4.561, "bulk_modulus_gpa": 119.668, "shear_modulus_gpa": 56.413, "electronic_dielectric_constant": 3.25, "hse06_gap_between_levels_at_gamma_ev": 3.44, "failures": [], "structure_from_the_learned_potential": {"cubic_cell_side_angstrom": 10.815, "positions_angstrom": {"Ca": [[7.394, 2.774, 6.053], [7.452, 8.335, 3.523], [2.621, 3.691, 8.177]], "N": [[1.526, 2.808, 1.306], [5.995, 9.925, 2.653], [10.567, 9.93, 4.73], [5.581, 2.666, 7.615], [7.728, 3.669, 2.162], [5.144, 4.731, 1.177], [7.307, 4.706, 8.17], [8.398, 7.4, 5.473], [6.447, 2.988, 10.347], [5.08, 7.507, 0.752], [1.04, 2.222, 9.39], [2.199, 10.656, 5.855], [4.71, 9.112, 9.303], [10.034, 5.627, 6.759], [3.619, 3.505, 3.493], [3.253, 5.898, 5.014], [3.35, 9.262, 2.135], [9.393, 1.743, 5.222], [2.274, 7.995, 0.38], [7.258, 5.697, 0.309], [8.018, 10.144, 5.83], [6.345, 8.697, 6.904], [1.281, 2.143, 4.198], [3.667, 2.709, 10.52], [1.327, 7.858, 6.315], [5.303, 0.368, 10.807], [2.579, 5.178, 10.726], [3.928, 0.716, 3.869], [7.151, 9.283, 0.289], [9.084, 5.816, 9.282], [6.374, 7.27, 9.119], [0.621, 6.968, 9.11], [10.016, 0.432, 7.584], [2.511, 0.109, 10.776], [6.362, 2.192, 4.176], [5.128, 0.234, 6.422], [0.313, 5.796, 0.566], [5.384, 2.129, 1.9]], "O": [[9.37, 10.328, 10.134], [4.204, 9.169, 4.627], [7.606, 0.928, 1.605], [1.675, 4.725, 2.765], [8.225, 4.547, 4.938], [10.056, 3.512, 3.252], [3.315, 2.151, 6.322], [4.755, 4.718, 9.192], [10.153, 0.97, 2.762], [0.813, 9.837, 1.967], [3.702, 0.78, 8.552], [9.479, 7.852, 0.144], [9.491, 5.945, 3.581], [4.006, 7.344, 7.281], [9.606, 3.168, 8.073], [3.476, 6.432, 2.463], [6.589, 6.471, 2.854], [0.908, 2.305, 6.799], [1.95, 5.707, 7.311], [8.946, 8.779, 7.951], [9.156, 9.461, 2.116], [7.362, 0.094, 8.245]], "Si": [[5.977, 6.236, 1.426], [3.589, 7.711, 1.494], [10.354, 2.091, 3.932], [3.227, 5.241, 3.552], [5.897, 8.364, 10.364], [7.389, 5.963, 9.447], [2.116, 9.638, 1.028], [8.031, 8.501, 6.581], [2.064, 1.868, 10.673], [10.792, 1.968, 8.122], [2.065, 3.019, 2.964], [4.454, 9.996, 3.15], [10.144, 6.587, 10.251], [8.911, 10.33, 8.562], [1.353, 4.557, 1.057], [8.75, 4.473, 3.315], [6.613, 10.368, 6.841], [4.788, 2.2, 3.505], [9.473, 0.225, 5.84], [10.394, 10.219, 2.915], [6.973, 2.126, 2.592], [4.503, 1.506, 7.33], [1.086, 9.388, 5.643], [4.097, 4.415, 10.7], [5.153, 2.021, 0.25], [9.11, 5.963, 5.245], [6.782, 4.12, 0.798], [8.823, 9.265, 0.464], [3.901, 10.595, 5.324], [6.444, 10.603, 1.208], [1.88, 1.606, 5.712], [9.088, 4.718, 8.007], [4.037, 10.607, 9.818], [5.265, 8.04, 8.021], [2.853, 6.728, 6.311], [0.554, 6.605, 7.414], [1.666, 6.621, 10.452], [6.06, 3.691, 8.787]]}}, "structure_relaxed_by_dft": {"cubic_cell_side_angstrom": 10.816, "positions_angstrom": {"Ca": [[7.39, 2.801, 6.049], [7.457, 8.338, 3.552], [2.635, 3.664, 8.168]], "N": [[1.526, 2.818, 1.317], [6.002, 9.914, 2.669], [10.576, 9.939, 4.718], [5.58, 2.671, 7.607], [7.742, 3.668, 2.155], [5.143, 4.743, 1.181], [7.301, 4.709, 8.167], [8.41, 7.395, 5.486], [6.434, 2.993, 10.346], [5.074, 7.513, 0.743], [1.026, 2.25, 9.405], [2.194, 10.66, 5.867], [4.719, 9.122, 9.296], [10.036, 5.621, 6.757], [3.622, 3.507, 3.512], [3.334, 5.872, 5.036], [3.356, 9.285, 2.11], [9.386, 1.749, 5.216], [2.274, 7.995, 0.376], [7.246, 5.702, 0.302], [8.019, 10.142, 5.832], [6.339, 8.688, 6.888], [1.278, 2.143, 4.206], [3.662, 2.705, 10.532], [1.341, 7.831, 6.3], [5.282, 0.356, 0.03], [2.577, 5.177, 10.749], [3.93, 0.721, 3.867], [7.154, 9.276, 0.286], [9.084, 5.805, 9.288], [6.374, 7.272, 9.113], [0.629, 6.942, 9.105], [10.015, 0.438, 7.584], [2.497, 0.11, 10.761], [6.373, 2.193, 4.179], [5.123, 0.23, 6.416], [0.305, 5.795, 0.572], [5.398, 2.168, 1.907]], "O": [[9.366, 10.348, 10.136], [4.185, 9.17, 4.622], [7.599, 0.922, 1.604], [1.688, 4.733, 2.784], [8.233, 4.551, 4.931], [10.071, 3.519, 3.254], [3.316, 2.156, 6.326], [4.741, 4.712, 9.188], [10.154, 0.974, 2.757], [0.799, 9.835, 1.952], [3.722, 0.794, 8.56], [9.507, 7.874, 0.126], [9.496, 5.956, 3.573], [3.99, 7.346, 7.306], [9.601, 3.169, 8.071], [3.468, 6.451, 2.473], [6.599, 6.486, 2.849], [0.915, 2.307, 6.813], [1.956, 5.67, 7.296], [8.945, 8.777, 7.965], [9.143, 9.469, 2.112], [7.354, 0.09, 8.245]], "Si": [[5.971, 6.248, 1.425], [3.587, 7.721, 1.493], [10.358, 2.091, 3.933], [3.246, 5.245, 3.56], [5.9, 8.366, 10.358], [7.392, 5.968, 9.445], [2.106, 9.639, 1.018], [8.033, 8.5, 6.588], [2.055, 1.875, 10.682], [10.788, 1.969, 8.128], [2.066, 3.018, 2.976], [4.453, 9.999, 3.151], [10.143, 6.583, 10.25], [8.915, 10.338, 8.559], [1.348, 4.563, 1.073], [8.759, 4.476, 3.301], [6.606, 10.36, 6.836], [4.796, 2.207, 3.514], [9.473, 0.233, 5.838], [10.391, 10.22, 2.918], [6.989, 2.126, 2.596], [4.51, 1.505, 7.322], [1.092, 9.375, 5.638], [4.093, 4.416, 10.711], [5.154, 2.015, 0.259], [9.125, 5.963, 5.243], [6.78, 4.118, 0.798], [8.826, 9.274, 0.458], [3.884, 10.598, 5.326], [6.449, 10.584, 1.22], [1.876, 1.603, 5.718], [9.085, 4.719, 8.002], [4.031, 10.608, 9.825], [5.266, 8.04, 8.015], [2.863, 6.713, 6.312], [0.563, 6.588, 7.409], [1.669, 6.617, 10.452], [6.052, 3.694, 8.781]]}}, "run_times": ["melt and quench on the learned potential PET-MAD-S 1.6 (with VASP's single points, to correct its pressure), 6 runs (98 to 101 atoms): 5,534 to 6,002 s each on 4 vCPUs (AMD EPYC).", "r²SCAN+rVV10 relaxation in VASP, 6 runs (98 to 101 atoms): 183 to 609 s each on 16 vCPUs (AMD EPYC, Intel Xeon).", "r²SCAN response to a field in VASP, 4 runs (98 to 101 atoms): 555 to 1,166 s each on 16 vCPUs (AMD EPYC, Intel Xeon).", "r²SCAN+rVV10 force constants in VASP, 4 runs (98 to 101 atoms): 248 to 590 s each on 16 vCPUs (AMD EPYC, Intel Xeon).", "r²SCAN+rVV10 elastic constants in VASP, 6 runs (98 to 101 atoms): 522 to 1,004 s each on 16 vCPUs (AMD EPYC, Intel Xeon).", "HSE06 levels in VASP, 4 runs (98 to 101 atoms): 78 to 124 s each on 16 vCPUs (AMD EPYC, Intel Xeon).", "r²SCAN optical spectrum in VASP, 4 runs (98 to 101 atoms): 450 to 611 s each on 16 vCPUs (AMD EPYC, Intel Xeon)."]}